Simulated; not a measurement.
{"material": "amorphous Si₇₂P₂₈ oxide", "family": "silicate glasses and oxynitrides", "design": {"base": "Si", "second": "P", "second_percent": 28, "third": null, "third_percent": 0, "fourth": null, "fourth_percent": 0, "nitrogen": 0}, "nominal_atomic_percent": {"O": 68.15, "P": 8.92, "Si": 22.93}, "method": "One cell of this glass, which learned potentials quenched from the melt and DFT then relaxed. One cell's values scatter about the glass's. Springs kept the hot anions from pairing. So fast a quench leaves more disorder than a real glass has, and the composition may really crystallise or unmix. VASP then calculated the cells in r²SCAN+rVV10 at one k-point, without spin. A cell counts as relaxed if no force is over 0.15 eV/Å. A learned potential proposes how the ions follow a strain or a field, and directions in which it slides are pinned. That can leave one cell's modulus a fifth too high. The moduli are Voigt's averages, an upper bound. Neighbours are counted within 1.32 times the cation's usual distance to its three nearest anions, and their means are over the cations. The mean bond length averages each kind of bond's median. The formation energy is from the elements' crystals and molecules, whose runs had their own cutoff and k-meshes, with no correction. The electrons' responses are plain r²SCAN's. The spectrum is of independent electrons on a finer mesh, with the empty bands raised by HSE06's shift. Tauc's line is fitted where α is 30,000 to 200,000 per cm, and no gap is given where it ends well below the cells' lowest transitions. The index is at 633 nm, from ε∞ in a finite field, with that spectrum's dispersion.", "check_against_measurements": {"summary": "Against measurements on dense films and bulk glasses of oxides and oxynitrides, this method's mean error, and its root-mean-square error in a change, were: density 1% low and 5% (45 cases); Young's modulus 18% low and 21% (29 cases); index 1% high and 3% (34 cases); dielectric constant κ 3% low and 37% (76 cases); Tauc gap 13% low and 23% (31 cases, and 1 with no value). Over amorphous materials of all sorts, they were 1% high and 2% for 50 bond lengths, and 1% high and 13% for 53 coordination numbers. No formation energy or thermal conductivity was compared.", "properties": {"density": {"bar": "met", "least_change_taken_as_resolved": "12%"}, "Young's modulus": {"bar": "missed, with an error in a change of 21% (23% among films), against a bar of 11% and 64% for predicting no change", "least_change_taken_as_resolved": "26%"}, "refractive index": {"bar": "missed, with an error in a change of 4.1% among films, against a bar of 3.5% and 19% for predicting no change", "least_change_taken_as_resolved": "7%"}, "dielectric constant κ": {"bar": "missed, with an error in a change of 37% (45% among films), against a bar of 15% and 90% for predicting no change", "least_change_taken_as_resolved": "57%"}, "Tauc gap": {"bar": "missed, with an error in a change of 23%, against a bar of 9% and 39% for predicting no change", "least_change_taken_as_resolved": "26%"}, "mean bond length": {"bar": "missed, with an error in a change of 2.7% among films, against a bar of 2% and 22% for predicting no change", "least_change_taken_as_resolved": "4%"}, "mean coordination number": {"bar": "missed, with an error in a change of 13% (15% among films), against a bar of 10% and 69% for predicting no change", "least_change_taken_as_resolved": "17%"}}}, "atoms_in_the_cell": {"O": 71, "P": 10, "Si": 23}, "density_g_per_cm3": 2.437, "youngs_modulus_gpa": 65.319, "mean_coordination": 4.091, "mean_bond_length_angstrom": 1.602, "formation_energy_ev_per_atom": -2.718, "static_dielectric_constant": 4.362, "refractive_index": 1.506, "tauc_gap_ev": 7.623, "bulk_modulus_gpa": 42.883, "shear_modulus_gpa": 26.209, "electronic_dielectric_constant": 2.245, "hse06_gap_between_levels_at_gamma_ev": 6.362, "failures": [], "structure_from_the_learned_potential": {"cubic_cell_side_angstrom": 11.261, "positions_angstrom": {"O": [[7.31, 10.083, 5.946], [9.267, 9.823, 4.162], [5.586, 7.158, 3.108], [6.744, 10.054, 3.424], [0.628, 10.097, 4.38], [8.191, 10.607, 9.54], [1.147, 5.337, 0.565], [11.064, 3.81, 2.202], [1.199, 7.858, 6.754], [10.846, 8.904, 2.135], [2.287, 9.846, 6.177], [4.524, 7.567, 7.769], [10.42, 0.134, 2.465], [0.53, 1.616, 6.703], [2.458, 3.84, 9.43], [1.182, 2.776, 0.209], [7.142, 5.491, 3.982], [3.09, 0.897, 6.536], [1.884, 1.256, 9.407], [6.874, 1.418, 10.119], [11.05, 7.88, 4.788], [0.691, 5.623, 5.56], [8.887, 7.363, 9.035], [6.952, 3.343, 4.887], [7.881, 7.069, 2.156], [1.678, 5.689, 7.838], [8.44, 4.815, 6.237], [0.032, 2.933, 9.02], [4.74, 10.301, 6.543], [7.189, 3.253, 7.922], [5.307, 10.954, 1.59], [9.967, 0.712, 8.491], [6.695, 1.434, 3.034], [10.55, 6.371, 7.387], [9.25, 2.143, 1.384], [9.618, 5.642, 4.166], [4.429, 1.701, 9.305], [8.0, 11.094, 1.386], [0.969, 10.338, 0.524], [8.454, 4.491, 1.728], [1.992, 8.475, 1.912], [5.682, 10.437, 9.792], [3.203, 10.594, 8.452], [10.553, 9.681, 9.385], [9.903, 6.372, 0.79], [9.143, 3.241, 3.873], [10.94, 5.922, 9.737], [5.34, 5.661, 1.025], [2.38, 7.976, 4.407], [4.878, 2.039, 0.576], [4.228, 5.059, 7.814], [9.072, 4.813, 8.623], [2.424, 3.638, 2.365], [3.393, 0.003, 11.11], [4.659, 8.153, 0.968], [6.327, 5.954, 8.868], [2.037, 2.156, 4.505], [9.946, 0.354, 10.969], [2.469, 3.401, 6.795], [5.822, 3.895, 10.376], [4.408, 6.209, 10.049], [6.719, 0.42, 7.849], [4.536, 2.754, 3.873], [3.167, 1.103, 2.322], [7.442, 5.939, 11.042], [3.421, 6.397, 2.441], [9.569, 2.884, 7.103], [0.566, 7.877, 0.028], [0.854, 6.284, 3.07], [7.524, 7.867, 4.521], [5.848, 1.061, 5.451]], "P": [[4.727, 6.901, 1.695], [8.41, 3.894, 7.486], [3.291, 10.665, 6.917], [7.059, 6.889, 3.438], [4.871, 6.372, 8.529], [6.783, 0.035, 9.37], [9.744, 6.237, 8.769], [0.787, 9.015, 1.079], [0.756, 6.416, 6.879], [9.767, 10.874, 9.601]], "Si": [[3.322, 0.524, 9.605], [10.7, 2.0, 7.843], [5.911, 5.518, 10.558], [1.216, 8.777, 5.254], [7.754, 9.5, 4.521], [6.689, 11.235, 2.328], [4.145, 0.678, 1.097], [9.436, 0.57, 1.249], [6.174, 11.119, 6.435], [3.067, 2.428, 3.258], [10.64, 10.038, 3.338], [8.256, 4.406, 4.635], [1.171, 3.912, 1.373], [8.39, 5.933, 1.044], [0.029, 6.357, 0.011], [2.16, 7.263, 2.982], [1.978, 2.033, 6.103], [5.508, 2.349, 10.374], [11.028, 6.334, 4.305], [2.768, 4.446, 7.976], [1.387, 2.708, 9.884], [9.509, 3.414, 2.318], [6.023, 2.206, 4.306]]}}, "structure_relaxed_by_dft": {"cubic_cell_side_angstrom": 11.254, "positions_angstrom": {"O": [[7.302, 10.071, 5.948], [9.27, 9.797, 4.169], [5.585, 7.157, 3.094], [6.753, 10.041, 3.418], [0.635, 10.087, 4.382], [8.206, 10.624, 9.524], [1.169, 5.354, 0.573], [11.064, 3.814, 2.185], [1.21, 7.833, 6.745], [10.846, 8.892, 2.134], [2.286, 9.83, 6.187], [4.541, 7.614, 7.797], [10.408, 0.129, 2.466], [0.52, 1.648, 6.688], [2.487, 3.834, 9.415], [1.193, 2.788, 0.198], [7.13, 5.487, 3.974], [3.068, 0.892, 6.533], [1.866, 1.256, 9.391], [6.867, 1.412, 10.115], [11.05, 7.871, 4.786], [0.641, 5.603, 5.582], [8.888, 7.354, 9.103], [6.963, 3.339, 4.865], [7.876, 7.058, 2.156], [1.643, 5.663, 7.842], [8.442, 4.82, 6.228], [0.04, 2.964, 9.004], [4.728, 10.308, 6.53], [7.155, 3.287, 7.907], [5.294, 10.933, 1.592], [9.982, 0.729, 8.498], [6.691, 1.425, 3.024], [10.535, 6.415, 7.422], [9.258, 2.14, 1.366], [9.598, 5.642, 4.153], [4.419, 1.682, 9.295], [7.991, 11.087, 1.365], [0.981, 10.336, 0.54], [8.447, 4.48, 1.736], [1.984, 8.444, 1.897], [5.71, 10.403, 9.814], [3.196, 10.584, 8.442], [10.561, 9.684, 9.351], [9.907, 6.357, 0.808], [9.165, 3.235, 3.874], [10.923, 5.888, 9.75], [5.342, 5.669, 1.022], [2.397, 7.97, 4.4], [4.859, 2.022, 0.573], [4.214, 5.115, 7.786], [9.058, 4.822, 8.606], [2.438, 3.638, 2.358], [3.376, 11.243, 11.1], [4.637, 8.149, 0.968], [6.319, 5.968, 8.859], [2.027, 2.161, 4.493], [9.954, 0.338, 10.958], [2.49, 3.407, 6.779], [5.805, 3.888, 10.37], [4.401, 6.208, 10.042], [6.698, 0.41, 7.859], [4.534, 2.742, 3.872], [3.155, 1.088, 2.326], [7.441, 5.92, 11.038], [3.427, 6.384, 2.436], [9.531, 2.881, 7.114], [0.545, 7.887, 0.017], [0.86, 6.264, 3.083], [7.513, 7.856, 4.515], [5.862, 1.065, 5.451]], "P": [[4.722, 6.9, 1.692], [8.387, 3.906, 7.476], [3.284, 10.661, 6.911], [7.05, 6.881, 3.434], [4.867, 6.401, 8.531], [6.786, 0.024, 9.374], [9.732, 6.234, 8.794], [0.789, 9.01, 1.076], [0.734, 6.407, 6.889], [9.777, 10.872, 9.588]], "Si": [[3.298, 0.515, 9.598], [10.689, 2.021, 7.838], [5.908, 5.513, 10.546], [1.229, 8.766, 5.253], [7.755, 9.489, 4.524], [6.685, 11.219, 2.317], [4.129, 0.658, 1.099], [9.434, 0.563, 1.24], [6.171, 11.115, 6.435], [3.066, 2.422, 3.251], [10.637, 10.028, 3.34], [8.263, 4.41, 4.621], [1.186, 3.919, 1.368], [8.39, 5.921, 1.046], [0.035, 6.358, 0.019], [2.164, 7.247, 2.979], [1.975, 2.044, 6.091], [5.495, 2.34, 10.367], [11.013, 6.324, 4.305], [2.776, 4.454, 7.961], [1.395, 2.72, 9.868], [9.514, 3.402, 2.312], [6.025, 2.204, 4.297]]}}, "run_times": ["melt and quench on the learned potential PET-MAD-S 1.6 (with VASP's single points, to correct its pressure), 6 runs (97 to 104 atoms): 3,441 to 8,738 s each on 4 vCPUs (AMD EPYC, Intel Xeon).", "r²SCAN+rVV10 relaxation in VASP, 6 runs (97 to 104 atoms): 290 to 1,671 s each on 16 vCPUs (AMD EPYC).", "r²SCAN response to a field in VASP, 4 runs (97 to 104 atoms): 707 to 1,726 s each on 16 vCPUs (AMD EPYC, Intel Xeon).", "r²SCAN+rVV10 force constants in VASP, 4 runs (97 to 104 atoms): 410 to 688 s each on 16 vCPUs (AMD EPYC, Intel Xeon).", "r²SCAN+rVV10 elastic constants in VASP, 5 runs (97 to 104 atoms): 600 to 1,339 s each on 16 vCPUs (AMD EPYC, Intel Xeon).", "HSE06 levels in VASP, 4 runs (97 to 104 atoms): 112 to 207 s each on 16 vCPUs (AMD EPYC, Intel Xeon).", "r²SCAN optical spectrum in VASP, 4 runs (97 to 104 atoms): 394 to 848 s each on 16 vCPUs (AMD EPYC, Intel Xeon).", "r²SCAN response to a field in VASP (again, by damped steps, as the Born charges had missed their sum rule) (104 atoms): 2,429 s on 16 vCPUs (AMD EPYC).", "r²SCAN+rVV10 elastic constants in VASP, with no result: 1,233 s on 16 vCPUs (AMD EPYC)."]}